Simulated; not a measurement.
{"formula": "Cs2KFeF6", "space_group": "Fm-3m", "property": "electric field gradients and quadrupole couplings", "method": {"name": "r²SCAN+U (U = 2.5 eV on Fe)", "program": "dft", "known_error": "In our tests on 74 crystals, none a known magnet or with a U, 83 quadrupole couplings lay typically 10% from the measured ones, but small ones can be far off, and in four salts with nearly degenerate d orbitals Fe's Mössbauer splittings were mostly 1.6 to 3 times too large."}, "notes": ["The gradients are for atoms at rest. Vzz is the tensor's principal value of largest size.", "The gradients are those of the magnetic state, whose order, uneven filling of the orbitals or slight distortion can give a site a gradient or an asymmetry that the structure's symmetry forbids. Where it makes a site's atoms differ, the largest is given.", "The remaining notes are on the crystal's structure and ground state.", "In our tests on five chlorides and bromides, the gap in r²SCAN with a U was up to 1.5 eV too narrow. We have tested no fluoride, whose gap may be several eV too narrow.", "r²SCAN+U can choose the wrong magnetic order, or give one to a crystal that really has none."], "caution": "The crystal's structure or ground state is in some doubt; see the notes after the results.", "structure": {"cell": {"a": 9.044}, "sites": [["Cs", "8c", 0.25, 0.25, 0.25], ["K", "4a", 0, 0, 0], ["Fe", "4b", 0.5, 0.5, 0.5], ["F", "24e", 0.2844, 0, 0]], "relaxed_in": "r²SCAN+U (U = 2.5 eV on Fe)", "starting_structure": "a calculated one from the Materials Project"}, "values": {"sites": {"Cs": {"Vzz_1e21_V_per_m2": 0.0}, "K": {"Vzz_1e21_V_per_m2": 0.0}, "Fe": {"Vzz_1e21_V_per_m2": 0.0}, "F": {"Vzz_1e21_V_per_m2": 5.77, "asymmetry": 0.0, "Vzz_axis": "along ⟨100⟩ (towards a neighbouring Fe)"}}}, "ground_state": {"method": "r²SCAN+U", "program": "dft", "energy_above_hull_meV_per_atom": 0, "magnetic_order": "ferromagnetic", "kind_of_order_is_decided_in_this_method": false}, "notes_on_the_results": {"notes": ["Among the atoms of F, Vzz lies along 3 different directions.", "By Löwdin's projections, F's p orbital along the axis of Vzz holds 1.86 electrons, and the two across it 1.91 each on average. These counts move charge from anions to cations, so they compare only between sites with like neighbours, and to about 0.03 electron. In our tests an imbalance of under 0.2 electron followed the gradient poorly.", "The remaining notes are on the crystal's structure and ground state.", "The magnetic order is undecided, since the lowest states are too close to rank with confidence.", "The gap depends on the order: in r²SCAN+U and on the same k-points, another state, with opposed spins and no net moment, has a gap that is 0.09 eV wider."]}, "run_times": {"this_property": ["r²SCAN+U single point with electric field gradients (10 atoms, 6×6×6 k-mesh, spin-polarised): 18 s on 4 vCPUs (AMD EPYC).", "r²SCAN+U single point (10 atoms, 6×6×6 k-mesh, spin-polarised): 18 s on 4 vCPUs (AMD EPYC).", "Together these used 2.4 vCPU-minutes."]}}